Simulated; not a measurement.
{"formula": "NbSb3(PO4)6", "space_group": "R3", "property": "Pockels effect", "method": {"name": "r²SCAN perturbation theory for χ⁽²⁾, the Raman tensors, the Born charges and the vibrations at Γ, in a clamped cell at 0 K and at low optical frequency", "program": "The DFT code, with our own scripts for combining those by Veithen, Gonze and Ghosez's formula", "known_error": "In our tests on ten bulk crystals with gaps over 1.5 eV in r²SCAN, a main entry was typically 16% from the measured one and 0.6 to 1.3 times it, but three or four times off against films of AlN and GaN, and other entries were rougher."}, "notes": ["r is in Voigt's notation, with x along a and z along c. Symmetry gives the entries that aren't listed, and all change sign in the inverted crystal.", "Each largest value is over all polarisations of the light and directions of the field. The field's sense, which isn't given, is the one that makes r positive, and its parts' signs follow that.", "A field E changes the refractive index n by −n³rE/2.", "The values leave out spin–orbit coupling.", "The remaining notes are on the crystal's structure and ground state.", "The gap in r²SCAN is typically 20 to 30% too narrow, by our tests."], "values": {"largest_r_pm_per_V": 1.74, "largest_n3r_pm_per_V": 10.0, "largest_n3r_over_the_permittivity_along_the_field_pm_per_V": 0.93, "of_the_largest_r": {"light_polarised": "at θ = 56° from z and φ = −12° from x", "field": "at θ = 78° from z and φ = −143° from x", "electrons_part_pm_per_V": 0.11, "ions_part_pm_per_V": 1.63, "clamped_permittivity_along_the_field": 10.8, "vibrations_that_give_most": [{"frequency_cm-1": 78, "part_pm_per_V": 1.12, "kinetic_energy": "84% on O and 10% on P"}, {"frequency_cm-1": 251, "part_pm_per_V": 0.95, "kinetic_energy": "66% on O, 15% on Nb and 12% on Sb"}]}, "r_pm_per_V": {"r11": -0.96, "r41": 0.83, "r51": -0.73, "r33": 0.53, "r13": 0.29, "r22": 0.22}, "electrons_parts_pm_per_V": {"r11": 0.04, "r41": 0.0, "r51": -0.28, "r33": 0.66, "r13": -0.27, "r22": -0.22}, "ions_parts_pm_per_V": {"r11": -1.0, "r41": 0.83, "r51": -0.45, "r33": -0.13, "r13": 0.56, "r22": 0.44}, "refractive_indices_for_light_polarised": {"across c": 1.798, "along c": 1.772}}, "structure": {"cell": {"a": 8.567, "c": 22.251}, "sites": [["Nb", "3a", 0, 0, -0.0004], ["Sb", "3a", 0, 0, 0.2147], ["Sb", "3a", 0, 0, 0.4988], ["Sb", "3a", 0, 0, 0.7181], ["P", "9b", 0.0528, 0.6769, 0.2777], ["P", "9b", 0.0801, 0.3839, 0.7778], ["O", "9b", 0.0029, 0.1783, 0.7737], ["O", "9b", 0.0306, 0.8177, 0.9551], ["O", "9b", 0.0657, 0.8452, 0.5613], ["O", "9b", 0.0824, 0.8686, 0.2663], ["O", "9b", 0.1583, 0.7005, 0.3369], ["O", "9b", 0.1628, 0.3944, 0.1184], ["O", "9b", 0.1883, 0.4648, 0.7198], ["O", "9b", 0.2131, 0.4462, 0.8322]], "relaxed_in": "r²SCAN", "starting_structure": "a calculated one from the Alexandria database"}, "ground_state": {"method": "r²SCAN", "program": "dft", "energy_above_hull_meV_per_atom": 2, "magnetic_order": "none"}, "notes_on_the_results": {"notes": ["The electrons' response keeps r²SCAN's own gap, which is about 1.8 eV on its k-mesh, though a mesh can miss the band edges. The cell is clamped, as above its acoustic resonances, so the part that a piezoelectric strain adds is left out.", "An assumed error of 0.06 eV/Å² in the force constants could change the largest r by about 0.26 pm/V.", "The product n³r is largest for about the same light and field as r.", "The ratio of n³r to the clamped permittivity along the field is largest for about the same light and field as r."]}, "run_times": {"this_property": ["r²SCAN DFPT Raman tensors and χ⁽²⁾ with their ground state (34 atoms, 3×3×3 k-mesh, further k-points of its own for the field's response): 5.8 min on 16 vCPUs (Intel Xeon).", "r²SCAN DFPT Γ-point phonons, permittivity and Born charges with their ground state (34 atoms, 50 k-points, further k-points of its own for the field's response): 5.5 min on 16 vCPUs (Intel Xeon).", "Together these used 3.0 vCPU-hours."]}}